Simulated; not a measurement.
{"formula": "SbPO4", "space_group": "P2_1/m", "property": "one free layer's structure and bands, and the energy to peel it off the crystal", "method": {"name": "r²SCAN+rVV10, with HSE06 for the gap that is marked so", "program": "dft", "known_error": "In our tests its exfoliation energies lay within the wide scatter of measurements for three crystals and 35% under the one measurement for a fourth, the gaps of 11 monolayers were on average a fifth narrower than tunnelling spectra give on a substrate (which itself narrows them), and the ionisation energies of three dichalcogenides were within 0.15 eV of the usual values on a substrate, so that with the narrow gaps their affinities came out 0.4 to 0.6 eV too large, while wide-gap BN's ionisation energy was 1.5 eV too small. Those tests were all without HSE06."}, "notes": ["X lies along the layer's a, and Y along its b.", "The layer's other figures leave out spin–orbit coupling.", "The layer was relaxed with about 14 Å of vacuum between its images, keeping its symmetry, and wasn't tested for distortions or unstable vibrations. Its cell is converged to about 0.3% by its stress, with any steps made between relaxations in fixed cells.", "The space group and the ground state are the bulk crystal's, as are the sizes of the errors in the later notes, though their warnings about the method hold for the layer too.", "The remaining notes are on the crystal's structure and ground state.", "The gap in r²SCAN+rVV10 is typically 20 to 30% too narrow, by our tests."], "caution": "Some of these results are doubtful; see the notes after them.", "values": {"exfoliation_energy_meV_per_Å2": 32.4, "exfoliation_energy_meV_per_atom": 86, "exfoliation_energy_without_relaxing_the_layer_meV_per_Å2": 39.0, "layer_band_gap_eV": 5.04, "layer_gap_is_direct": false, "layer_least_direct_gap_eV": 5.16, "layer_valence_top_at": "a point 0.8 of the way from Γ to Y", "layer_conduction_bottom_at": "a point 0.9 of the way from Γ to X", "layer_band_gap_hse06_eV": 5.85, "layer_band_gap_with_spin_orbit_eV": 5.01, "layer_ionisation_energy_eV": 6.98, "layer_electron_affinity_eV": 1.95, "layer_magnetic_order": "none", "layer_thickness_between_outermost_nuclei_Å": 3.13, "layer_strain_when_freed_percent": {"least": -0.8, "greatest": 1.4}, "layer_spacing_in_the_crystal_Å": 5.05, "shortest_contact_between_layers_Å": 2.88}, "structure": {"free_layer": {"layer_group_in_its_standard_setting": "p2_1/m11", "cell": {"a": 4.794, "b": 6.704, "gamma": 90.0}, "columns": ["element", "x", "y", "height_Å"], "atoms": [["Sb", 0.7652, 0.25, -1.566], ["Sb", 0.2348, 0.75, 1.566], ["P", 0.7159, 0.75, -0.566], ["P", 0.2841, 0.25, 0.566], ["O", 0.7972, 0.5658, -1.348], ["O", 0.7972, 0.9342, -1.348], ["O", 0.1553, 0.25, -0.876], ["O", 0.3958, 0.75, -0.274], ["O", 0.6042, 0.25, 0.274], ["O", 0.8447, 0.75, 0.876], ["O", 0.2028, 0.0658, 1.348], ["O", 0.2028, 0.4342, 1.348]], "relaxed_in": "r²SCAN+rVV10"}, "bulk_crystal": {"cell": {"a": 4.728, "b": 6.761, "c": 5.069, "beta": 94.91}, "sites": [["Sb", "2e", 0.2044, 0.25, 0.1733], ["P", "2e", 0.7227, 0.25, 0.6083], ["O", "2e", 0.3948, 0.25, 0.5523], ["O", "2e", 0.8277, 0.25, 0.3251], ["O", "4f", 0.1758, 0.5698, 0.2301]], "relaxed_in": "r²SCAN+rVV10", "starting_structure": "a calculated one from the Materials Project"}}, "ground_state": {"method": "r²SCAN+rVV10", "program": "dft", "energy_above_hull_meV_per_atom": 0, "magnetic_order": "none"}, "notes_on_the_results": {"notes": ["Where the edges lie is less sure than the gap, since other valleys may come close.", "In HSE06, by the DFT code, at the same positions and without spin–orbit coupling, the layer's gap is 5.85 eV, indirect by 0.15 eV. The crystal's gap in HSE06 is 5.46 eV.", "In the DFT code's r²SCAN+rVV10, the layer's gap is 5.01 eV with spin–orbit coupling and 5.04 eV without.", "The shortest contact between the crystal's layers is Sb–O, which may be partly a chemical bond, unlike those in the van der Waals crystals of our tests."]}, "run_times": {"this_property": ["r²SCAN+rVV10 single point, 8 runs (12 atoms): from 9 s (120 k-points) to 43 s (20 k-points, cell with vacuum) on 4 vCPUs, summing to 2.4 min.", "r²SCAN+rVV10 single point (12 atoms, 120 k-points): 9 s on 16 vCPUs (AMD EPYC).", "r²SCAN+rVV10 relaxation in a fixed cell, 4 runs (12 atoms, 20 k-points, cell with vacuum): from 29 s to 83 s (both of those: 6 steps) on 16 vCPUs (AMD EPYC), summing to 3.5 min.", "r²SCAN+rVV10 single point with band energies, 8 runs (12 atoms): from 10 s (20 k-points, bands at 39 k-points, cell with vacuum) to 17 s (18 k-points, bands at 52 k-points) on 16 vCPUs (AMD EPYC), summing to 1.7 min.", "HSE06 single point with band energies, 2 runs (12 atoms): 26 s (45 k-points, bands at 6 k-points) and 1.9 min (12 k-points, bands at 7 k-points, cell with vacuum) on 16 vCPUs (AMD EPYC).", "r²SCAN+rVV10+SOC single point with band energies (12 atoms, 12 k-points, bands at 17 k-points, cell with vacuum): 68 s on 16 vCPUs (AMD EPYC).", "Together these used 2.5 vCPU-hours."]}}